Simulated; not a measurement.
{"material": "amorphous SiO₂/largely crystalline HfO₂ with an oxide layer of Ga", "family": "dipole layers between amorphous silica and largely crystalline hafnia", "design": {"dopant": "Ga", "codopant": null, "share": 50}, "added_cations_1e14_per_cm2": {"Ga": 7.26}, "method": "Learned potentials made this structure. NEP89 quenched the two films, and PET-MAD relaxed them, and then, with every mass set to 25 u, melted the middle of the stack at 5000 K, held it at 3200 K for 4.5 ps, cooled it to 1400 K in 9 ps and then to 100 K, and relaxed it. r²SCAN at 500 eV (PAW, Γ point, dipole correction) then relaxed it for up to 12 steps, towards 0.12 eV/Å. Atoms tagged 0 stayed where the potentials put them, and those tagged 2 moved as one body. The undoped stacks' and crystalline oxides' values were calculated beforehand in the DFT code, with the same PAW files. A threshold shift is the vacuum step of a blank, which is the same stack with a layer of HfO₂, less this stack's.", "check_against_measurements": "This method missed its check: for six elements, differences between mean shifts were 0.32 V off, where 0.25 was allowed and predicting no change gives 0.44. That supports a large change's direction, and not its size. The other quantities are unchecked. No measured shift was compared for Ga.", "limits": "There is no silicon channel, gate metal or fixed charge, and the layer was put at the interface by hand. The potentials have no explicit long-range electrostatics. PET-MAD's energies favour large dipoles more than r²SCAN's do, so it probably exaggerates differences between layers. The slab's free faces can set its gap. The melt's height is fixed by an assumed volume for each oxide, which the added thickness mostly repeats.", "note": "This is one small glass. Its step scatters from glass to glass by 0.6 to 1.2 V, depending on the layer, so only the mean of many is a prediction. A state's shares are as the DFT code divides it among the atoms, and another division would give other shares.", "zero_of_the_shifts": "The blank only adds HfO₂ to HfO₂, which should shift nothing, yet its vacuum step lies 0.26 ± 0.05 V from that of the stack with no layer, for an unknown cause. So the zero of these shifts is unsure by about that much, and those from the blank were mostly more negative than the measured ones.", "threshold_shift_of_all_cells_V": {"mean": 0.137, "standard_error": 0.067, "cells": 128, "mean_from_the_stack_with_no_layer": 0.402}, "r2SCAN": {"vacuum_step_hafnia_less_silica_eV": -2.286, "slab_gap_eV": 4.237, "highest_filled_state_shares": {"Si": 0.01, "O": 0.95, "Hf": 0.01, "Ga": 0.03}, "lowest_empty_state_shares": {"Si": 0.03, "O": 0.55, "Hf": 0.16, "Ga": 0.25}, "threshold_shift_V": -0.116, "largest_force_left_eV_per_angstrom": 0.055, "dopants": {"Ga": {"effective_coordination_number": 3.93, "oxygen_bond_angstrom": 1.858, "share_of_its_oxygens_on_Si": 0.44, "share_of_its_oxygens_on_Hf": 0.52}}, "Si_O_Si_bridges": 42, "oxygens_on_one_Si": 12, "O_O_bonds": 0}, "structure_from_the_learned_potentials": {"cell_angstrom": [10.5, 10.5, 29.0], "elements": "Si O O O O O Si Si Si O O Si O O O O Si O Si O O Si Si O O O Si O O Si O O Si Si O Si O Si O O Si Si Si O O O O O Si O O O O O O O O O Si O O O Si O Si O Si O O O Si O Hf Hf Hf O O O O O O O O O O O O Hf Hf Hf O O Hf Hf Hf O Hf Hf O Hf Hf O O O O O Hf O O O Hf Hf O Hf O O O Hf O Hf O O O O O O O O Hf O O O O O O Hf Hf Hf O Hf O O O O Ga O O O Ga Ga Ga O O O O Ga Ga O O Ga O O Ga O", "tags": "11100010111010010101100000010100011110001100100101010010101101101001010122221122211221111112112221212121112211112111221221111222221221212221112211111111111111111111", "positions_angstrom": [[10.263, 6.228, 11.119], [9.25, 5.417, 10.086], [4.067, 10.029, 9.856], [1.648, 9.165, 5.85], [3.771, 7.743, 5.472], [7.476, 1.032, 6.113], [0.94, 2.086, 13.268], [8.667, 5.42, 8.526], [8.965, 8.05, 13.128], [9.875, 1.657, 13.224], [6.204, 3.942, 11.148], [5.131, 8.196, 6.259], [5.674, 1.027, 15.874], [7.151, 5.95, 8.406], [3.136, 3.356, 7.415], [3.693, 6.371, 15.632], [9.757, 3.975, 6.504], [9.371, 6.612, 12.446], [4.71, 3.02, 7.387], [3.622, 3.676, 11.133], [1.772, 4.311, 9.558], [0.182, 9.459, 6.466], [2.316, 7.725, 6.168], [6.136, 0.165, 8.135], [9.752, 8.157, 6.128], [8.655, 4.036, 7.692], [6.038, 0.501, 6.575], [2.076, 9.257, 11.492], [9.465, 2.635, 5.698], [1.996, 4.043, 11.137], [4.958, 1.707, 6.449], [1.26, 6.576, 5.749], [10.224, 6.617, 6.314], [3.56, 8.924, 10.951], [1.826, 0.81, 13.751], [5.028, 3.016, 10.55], [5.148, 5.622, 13.505], [5.891, 5.716, 7.417], [1.317, 1.88, 8.717], [0.708, 3.971, 7.221], [5.57, 0.184, 9.727], [4.806, 5.306, 15.055], [0.189, 0.71, 8.876], [9.818, 6.382, 7.885], [7.413, 8.381, 12.673], [0.458, 9.828, 8.042], [9.933, 0.17, 5.75], [5.396, 1.443, 10.807], [9.016, 1.282, 6.466], [1.362, 2.728, 11.832], [6.062, 6.858, 6.243], [0.076, 0.055, 10.364], [9.345, 1.273, 8.087], [4.539, 5.926, 8.309], [3.533, 7.508, 10.148], [2.402, 7.455, 7.778], [0.22, 7.69, 10.496], [9.585, 5.311, 5.575], [0.469, 9.171, 11.179], [4.28, 3.77, 15.119], [4.741, 8.423, 7.83], [10.026, 9.153, 12.513], [6.235, 10.342, 14.882], [5.104, 2.772, 8.932], [6.215, 9.354, 12.174], [5.697, 9.625, 5.752], [1.774, 3.389, 8.286], [1.087, 5.348, 11.63], [5.662, 4.224, 6.817], [4.504, 7.523, 17.762], [3.788, 7.325, 8.585], [6.591, 9.78, 10.64], [4.438, 4.52, 23.088], [7.938, 9.773, 23.106], [6.187, 1.856, 21.991], [7.938, 0.741, 21.714], [7.73, 4.173, 13.884], [7.722, 7.297, 17.78], [6.189, 8.479, 23.476], [4.439, 3.268, 21.503], [7.941, 8.522, 21.521], [6.036, 0.051, 13.289], [2.739, 7.711, 19.745], [6.185, 5.668, 23.521], [6.184, 0.422, 23.527], [1.247, 10.358, 18.532], [6.133, 2.078, 19.883], [2.828, 6.083, 18.177], [4.623, 8.683, 19.451], [6.205, 5.958, 18.068], [6.156, 7.316, 19.815], [4.438, 0.74, 21.706], [9.526, 6.299, 17.867], [0.722, 8.558, 19.309], [4.437, 9.775, 23.103], [0.937, 0.742, 21.707], [0.937, 4.522, 23.094], [8.057, 3.51, 19.38], [4.44, 8.52, 21.52], [6.225, 0.861, 18.204], [7.936, 4.52, 23.092], [2.708, 4.79, 19.762], [2.688, 0.425, 23.524], [4.237, 10.343, 18.387], [10.295, 0.247, 15.991], [9.824, 4.698, 19.232], [2.689, 7.11, 22.001], [9.684, 3.228, 23.467], [7.883, 10.471, 15.026], [9.583, 9.939, 19.755], [4.509, 3.543, 19.431], [1.016, 3.553, 19.348], [9.691, 8.481, 23.477], [8.02, 8.704, 19.289], [9.035, 2.87, 15.804], [6.347, 9.86, 19.585], [7.938, 5.996, 21.708], [9.687, 1.859, 21.995], [7.966, 1.992, 18.098], [9.689, 7.112, 22.002], [2.689, 5.669, 23.521], [2.703, 2.148, 19.662], [9.771, 2.169, 19.892], [9.569, 7.317, 19.874], [0.466, 2.375, 17.724], [2.689, 3.229, 23.459], [0.933, 3.268, 21.51], [9.689, 0.424, 23.528], [2.688, 1.858, 21.99], [7.937, 3.269, 21.506], [7.862, 4.739, 17.663], [9.687, 5.669, 23.522], [0.939, 5.993, 21.707], [7.946, 10.1, 17.619], [0.938, 8.519, 21.52], [9.732, 0.797, 18.261], [0.938, 9.775, 23.102], [6.188, 7.111, 22.0], [6.186, 3.227, 23.46], [0.42, 3.693, 16.12], [6.298, 4.617, 19.632], [9.749, 5.362, 16.065], [4.439, 5.994, 21.703], [2.688, 8.481, 23.474], [7.971, 4.529, 15.644], [1.675, 4.514, 17.475], [1.162, 3.253, 14.403], [9.845, 8.465, 17.608], [4.26, 2.273, 16.042], [9.109, 1.344, 14.795], [6.436, 4.606, 12.779], [6.209, 5.482, 15.956], [4.692, 8.743, 12.109], [0.995, 6.866, 18.143], [4.787, 2.355, 17.815], [4.061, 8.181, 15.917], [9.018, 9.216, 16.099], [2.498, 9.058, 15.938], [9.079, 8.013, 14.736], [2.732, 0.888, 18.239], [2.661, 1.411, 16.434], [5.64, 8.942, 15.415], [1.714, 0.08, 15.403], [4.461, 4.911, 17.928]]}, "structure_after_r2SCAN": {"cell_angstrom": [10.5, 10.5, 29.0], "elements": "Si O O O O O Si Si Si O O Si O O O O Si O Si O O Si Si O O O Si O O Si O O Si Si O Si O Si O O Si Si Si O O O O O Si O O O O O O O O O Si O O O Si O Si O Si O O O Si O Hf Hf Hf O O O O O O O O O O O O Hf Hf Hf O O Hf Hf Hf O Hf Hf O Hf Hf O O O O O Hf O O O Hf Hf O Hf O O O Hf O Hf O O O O O O O O Hf O O O O O O Hf Hf Hf O Hf O O O O Ga O O O Ga Ga Ga O O O O Ga Ga O O Ga O O Ga O", "tags": "11100010111010010101100000010100011110001100100101010010101101101001010122221122211221111112112221212121112211112111221221111222221221212221112211111111111111111111", "positions_angstrom": [[10.297, 6.222, 11.092], [9.269, 5.406, 10.082], [4.072, 10.047, 9.857], [1.648, 9.165, 5.85], [3.771, 7.743, 5.472], [7.476, 1.032, 6.113], [1.114, 2.092, 13.057], [8.667, 5.42, 8.526], [8.996, 8.048, 13.074], [10.049, 1.696, 13.023], [6.326, 3.934, 11.039], [5.131, 8.196, 6.259], [5.927, 1.168, 15.684], [7.151, 5.95, 8.406], [3.136, 3.356, 7.415], [3.921, 6.477, 15.44], [9.757, 3.975, 6.504], [9.402, 6.599, 12.423], [4.71, 3.02, 7.387], [3.729, 3.78, 11.138], [1.866, 4.378, 9.504], [0.182, 9.459, 6.466], [2.316, 7.725, 6.168], [6.136, 0.165, 8.135], [9.752, 8.157, 6.128], [8.655, 4.036, 7.692], [6.038, 0.501, 6.575], [2.094, 9.24, 11.484], [9.465, 2.635, 5.698], [2.098, 4.108, 11.071], [4.958, 1.707, 6.449], [1.26, 6.576, 5.749], [10.224, 6.617, 6.314], [3.584, 8.934, 10.946], [2.009, 0.825, 13.527], [5.088, 3.036, 10.533], [5.409, 5.801, 13.3], [5.891, 5.716, 7.417], [1.317, 1.88, 8.717], [0.708, 3.971, 7.221], [5.573, 0.202, 9.711], [5.058, 5.448, 14.838], [0.189, 0.71, 8.876], [9.818, 6.382, 7.885], [7.449, 8.373, 12.611], [0.458, 9.828, 8.042], [9.933, 0.17, 5.75], [5.41, 1.454, 10.804], [9.016, 1.282, 6.466], [1.483, 2.722, 11.617], [6.062, 6.858, 6.243], [0.094, 0.051, 10.361], [9.345, 1.273, 8.087], [4.539, 5.926, 8.309], [3.563, 7.515, 10.153], [2.402, 7.455, 7.778], [0.237, 7.686, 10.475], [9.585, 5.311, 5.575], [0.497, 9.165, 11.154], [4.561, 3.898, 14.866], [4.741, 8.423, 7.83], [10.058, 9.151, 12.488], [6.449, 10.453, 14.714], [5.104, 2.772, 8.932], [6.261, 9.353, 12.102], [5.697, 9.625, 5.752], [1.774, 3.389, 8.286], [1.133, 5.357, 11.604], [5.662, 4.224, 6.817], [4.767, 7.664, 17.528], [3.788, 7.325, 8.585], [6.607, 9.764, 10.569], [4.695, 4.687, 22.837], [8.195, 9.939, 22.855], [6.445, 2.022, 21.74], [8.195, 0.907, 21.463], [7.87, 4.135, 13.731], [7.992, 7.438, 17.56], [6.447, 8.645, 23.224], [4.696, 3.434, 21.252], [8.199, 8.688, 21.27], [6.146, 0.119, 13.144], [2.994, 7.858, 19.502], [6.443, 5.834, 23.27], [6.442, 0.588, 23.276], [1.501, 10.506, 18.291], [6.369, 2.236, 19.637], [3.079, 6.218, 17.889], [4.87, 8.83, 19.205], [6.464, 6.112, 17.833], [6.412, 7.472, 19.577], [4.695, 0.906, 21.455], [9.802, 6.455, 17.593], [0.983, 8.703, 19.055], [4.695, 9.941, 22.852], [1.195, 0.908, 21.456], [1.195, 4.688, 22.842], [8.319, 3.664, 19.131], [4.698, 8.686, 21.269], [6.463, 1.009, 17.977], [8.194, 4.686, 22.841], [2.953, 4.945, 19.497], [2.945, 0.591, 23.273], [4.468, 10.495, 18.177], [10.508, 0.359, 15.79], [10.087, 4.849, 18.963], [2.947, 7.276, 21.749], [9.942, 3.395, 23.216], [8.091, 10.579, 14.799], [9.84, 10.089, 19.514], [4.764, 3.706, 19.186], [1.276, 3.71, 19.094], [9.948, 8.647, 23.226], [8.275, 8.849, 19.062], [9.294, 2.975, 15.616], [6.594, 10.008, 19.338], [8.196, 6.162, 21.457], [9.944, 2.025, 21.744], [8.208, 2.13, 17.882], [9.947, 7.278, 21.75], [2.947, 5.835, 23.27], [2.95, 2.296, 19.421], [10.037, 2.329, 19.645], [9.833, 7.465, 19.631], [0.744, 2.506, 17.485], [2.946, 3.395, 23.208], [1.191, 3.434, 21.258], [9.946, 0.59, 23.277], [2.945, 2.024, 21.739], [8.195, 3.435, 21.255], [8.107, 4.867, 17.411], [9.945, 5.835, 23.27], [1.197, 6.159, 21.456], [8.192, 10.236, 17.392], [1.196, 8.685, 21.268], [9.984, 0.942, 18.021], [1.195, 9.942, 22.851], [6.446, 7.277, 21.749], [6.444, 3.393, 23.209], [0.675, 3.8, 15.871], [6.563, 4.772, 19.394], [10.006, 5.472, 15.813], [4.697, 6.16, 21.452], [2.945, 8.647, 23.222], [8.223, 4.632, 15.433], [1.943, 4.646, 17.196], [1.386, 3.274, 14.17], [10.112, 8.613, 17.381], [4.498, 2.405, 15.8], [9.305, 1.456, 14.604], [6.622, 4.671, 12.614], [6.459, 5.637, 15.73], [4.724, 8.773, 12.106], [1.254, 7.009, 17.886], [4.997, 2.496, 17.582], [4.293, 8.295, 15.701], [9.192, 9.342, 15.92], [2.724, 9.145, 15.72], [9.109, 8.025, 14.682], [2.976, 1.05, 17.99], [2.912, 1.513, 16.174], [5.89, 9.065, 15.302], [1.922, 0.16, 15.202], [4.729, 5.06, 17.696]]}, "run_times": ["melt and quench of 2 cells with the learned potential PET-MAD, 64 runs (164 atoms): 2,658 to 6,344 s each on 4 vCPUs (AMD EPYC, Intel Xeon).", "r²SCAN relaxation, 128 runs (164 atoms): 89 to 1,094 s each on 16 vCPUs (AMD EPYC, Intel Xeon).", "HSE06 single point, 4 runs (164 atoms): 358 to 728 s each on 16 vCPUs (AMD EPYC, Intel Xeon)."]}